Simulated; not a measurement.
{"formula": "BaB4O7", "space_group": "Pnma", "property": "lattice thermal conductivity", "of": {"temperature_K": 300}, "method": {"name": "the phonons' Boltzmann equation with three-phonon, four-phonon and isotope scattering, and wave-like tunnelling between branches, on forces from r²SCAN", "program": "The DFT code, phono3py 4.13 and FourPhonon 1.3, with our own scripts for the force constants", "known_error": "Our test against measurement left out runs that failed such a check."}, "notes": ["Wavevectors q are in the reciprocal axes of the conventional cell.", "The remaining notes are on the crystal's structure and ground state.", "The measured crystal that matches it was made under high pressure, and may be only metastable at normal pressure.", "The gap in r²SCAN is typically 20 to 30% too narrow, by our tests."], "caution": "Some of these results are doubtful; see the notes after them.", "values": {"conductivity_W_per_m_K": null}, "structure": {"cell": {"a": 9.014, "b": 10.997, "c": 4.306}, "sites": [["Ba", "4c", 0.1473, 0.25, 0.2297], ["B", "8d", 0.0894, 0.6264, 0.2062], ["B", "8d", 0.1578, 0.0005, 0.7216], ["O", "4c", 0.3665, 0.25, 0.7861], ["O", "8d", 0.0634, 0.1045, 0.7041], ["O", "8d", 0.1089, 0.6059, 0.8748], ["O", "8d", 0.1957, 0.538, 0.3777]], "relaxed_in": "r²SCAN", "starting_structure": "a measured one from the Crystallography Open Database"}, "ground_state": {"method": "r²SCAN", "program": "dft", "energy_above_hull_meV_per_atom": 0, "magnetic_order": "none"}, "notes_on_the_results": {"notes": ["The conductivity isn't settled, since the mesh of phonons is too coarse for it.", "The solution itself came to 11.6 W/(m K), as a mean over directions. That and the figures below may be far off, and count as no values. The force constants were fitted to the forces in 36 randomly displaced supercells, with Born charges found by perturbation theory with r²SCAN.", "By direction, the solution came to 9.56 W/(m K) along a, 12.4 along b and 12.9 along c.", "The heat capacity is 2.46 MJ/(m³ K). In displacements as large as classical thermal motion's, the cubic forces are 11% of the harmonic ones. The strongest bonds set that figure, which says little of a loosely held atom. Over all the modes, most of which carry little heat, the phonons' widths are on average 0.9% of their frequencies. Four-phonon collisions make 4% of the scattering of those that carry the heat.", "Half of the heat is carried by phonons below 73 cm⁻¹, and nine tenths below 346, in a spectrum that reaches 1345. Half is carried by free paths of over 110 nm, in modes that hold 0.45% of the heat capacity. Half is carried by phonons that are faster than 3.7 km/s, and half by those that live longer than 28 ps. These medians follow whichever modes still carry the heat, so more scattering can raise them.", "By frequency, in steps of 50 cm⁻¹ from zero, the shares of the heat are 13, 54, 3, 7, 5, 5, 3, 3 and 2%, with 5% above 450. By branch, counted from the lowest at each wavevector, the first 6 carry 31, 23, 11, 0, 1 and 0%, and the other 138 together 33%.", "These are the 8 modes with the largest shares of the heat on this mesh of 81 wavevectors, each with its number of equivalent wavevectors, its frequency, speed and lifetime, and their joint share: branch 1 at q = (0, 0, 1/9), ×2, 43 cm⁻¹, 4.6 km/s, 120 ps, 8.0%; branch 3 at q = (0, 1/3, 0), ×2, 78 cm⁻¹, 6.5 km/s, 36 ps, 6.3%; branch 1 at q = (0, 1/3, 0), ×2, 53 cm⁻¹, 4.8 km/s, 64 ps, 6.1%; branch 2 at q = (0, 1/3, 0), ×2, 55 cm⁻¹, 4.7 km/s, 57 ps, 5.2%; branch 2 at q = (0, 0, 1/9), ×2, 44 cm⁻¹, 4.9 km/s, 72 ps, 5.1%; branch 1 at q = (1/3, 0, 0), ×2, 61 cm⁻¹, 4.1 km/s, 50 ps, 4.4%; branch 1 at q = (0, 1/3, 1/9), ×4, 61 cm⁻¹, 3.7 km/s, 45 ps, 4.1%; branch 3 at q = (0, 0, 1/9), ×2, 71 cm⁻¹, 6.9 km/s, 27 ps, 3.8%. The modes nearest Γ also stand for the longer waves that the mesh misses, so their shares, and those of the lowest frequencies, depend on the mesh.", "It would be 4% higher without four-phonon scattering, 2% higher with one isotope of each element, and the same by relaxation times, which treat every collision as resisting the flow. Tunnelling between modes gives 6% of it, or 0.65 W/(m K), which is left out of the shares of the heat above. Our own correction for the longest sound waves, which phono3py's mesh samples poorly, gives 21% of the conductivity. In grains of 100 nm, whose walls scatter every phonon, it is 6.29 W/(m K), or 54% as much. Of the heat in those grains, tunnelling aside, half is carried below 175 cm⁻¹ and nine tenths below 443, and the lowest three branches carry 38%. With the bulk crystal's tunnelling, the conductivity within such a grain is 6.04 W/(m K) along a, 5.81 along b and 7.02 along c. Tunnelling isn't calculated again for the mean values without four-phonon scattering, with one isotope of each element and in grains, but is held at 0.65 W/(m K).", "By the fitted force constants, the lowest optical mode at Γ is 85 cm⁻¹, with 92% of its kinetic energy on Ba; and the lowest mode of the waves that double the cell, at q = (0, 1/2, 0), is 75 cm⁻¹, moving the atoms mostly along a, with 75% of its kinetic energy on Ba and 18% on O.", "A separate calculation of its harmonic spectrum, by frozen waves, found no imaginary mode at its own wavevectors."]}, "run_times": {"this_property": ["Drawing of randomly displaced supercells: 6 s on 4 vCPUs (AMD EPYC).", "r²SCAN single point, 40 runs: from 9 s (144 atoms, 2 k-points) to 46 s (240 atoms, 4 k-points) on 16 vCPUs (AMD EPYC), summing to 15 min.", "r²SCAN DFPT permittivity and Born charges with their ground state (48 atoms, 24 k-points, further k-points of its own for the field's response): 28 s on 16 vCPUs (AMD EPYC).", "phono3py and FourPhonon, phonon Boltzmann transport with three-phonon scattering and randomly sampled four-phonon processes, after a fit of force constants to given forces (48 atoms, 81 three-phonon q-points): 9.6 min on 16 vCPUs (AMD EPYC).", "Together these used 6.6 vCPU-hours."]}}